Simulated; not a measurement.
{"formula": "Ag2IrF6", "space_group": "P4_2/mnm", "property": "orbital make-up of the electronic states", "method": {"name": "r²SCAN, with Löwdin's projections of the states", "program": "our DFT code", "known_error": "In our tests on 61 crystals, our DFT code and VASP agreed within 0.05 eV on a centre and 1 point on a share nine times in ten, but another choice of orbitals often changes a share by 10 to 60% of itself, and typically moves a centre by 0.1 eV, or by 0.3 for an early metal's d and 0.7 for a metal's p."}, "notes": ["Our DFT code projects the states on free atoms' orbitals, made orthogonal by Löwdin's method, and our own script averages over energy, so counts and shares are approximate.", "The values leave out spin–orbit coupling.", "The remaining notes are on the crystal's structure and ground state.", "The magnetic orders were compared without spin–orbit coupling, which is strong on Ir, and can change which is lowest.", "r²SCAN can choose the wrong magnetic order, or give one to a crystal that really has none."], "caution": "The crystal's structure or ground state is in some doubt; see the notes after the results.", "values": {"filled_shells": null, "shares_of_the_band_edges_percent": null}, "structure": {"cell": {"a": 5.146, "c": 10.644}, "sites": [["Ag", "4e", 0, 0, 0.3366], ["Ir", "2a", 0, 0, 0], ["F", "4f", 0.2659, 0.2659, 0], ["F", "8j", 0.3227, 0.3227, 0.3611]], "relaxed_in": "r²SCAN", "starting_structure": "a calculated one from the Open Quantum Materials Database"}, "ground_state": {"method": "r²SCAN", "program": "our DFT code", "energy_above_hull_meV_per_atom": 0, "magnetic_order": "antiferromagnetic", "kind_of_order_is_decided_in_this_method": false}, "notes_on_the_results": {"notes": ["A run for this analysis departs from the ground state's: the gap between the same k-points is 0.42 eV in place of 0.30. So one of the two isn't converged, or they are in different states. For that reason its figures, which follow, don't count as the crystal's values. Filled states per atom, of the shells that this analysis covers, with their centre, and in brackets their mean energies around the 10% and the 90% mark: Ag 4d, 9.9 electrons at −1.22 eV (−2.50 to −0.59); Ir 5d, 6.5 electrons at −3.34 eV (−7.31 to −0.14); F 2p, 5.6 electrons at −4.96 eV (−6.94 to −2.70). Energies are from the valence-band top, and states are counted down to −12 eV. A shell may have gaps between its marks, and a little weight in a distant band can pull either one far out.", "A run for this analysis departs from the ground state's: the gap between the same k-points is 0.42 eV in place of 0.30. So one of the two isn't converged, or they are in different states. For that reason its figures, which follow, don't count as the crystal's values. States within 0.3 eV of the valence-band top: 40% Ir 5d, 31% Ag 4d and 27% F 2p. The highest filled state itself is 47% Ir 5d, 29% F 2p and 22% Ag 4d. States within 0.3 eV of the conduction-band bottom: 72% Ir 5d, 26% F 2p and 2% Ag 4d. The lowest empty state itself is 73% Ir 5d, 26% F 2p and 1% Ag 4d. The analysis covers only Ag 4d, Ir 5d and F 2p, so any other shell, such as the s of Ag and Ir, counts among the other orbitals, however large its part.", "The remaining notes are on the crystal's structure and ground state.", "The magnetic order is undecided, since the lowest states are too close to rank with confidence.", "The gap depends on the order: in r²SCAN and on the same k-points, another state, with a net moment of 1.0 μB per formula unit, has a gap that is 0.11 eV narrower.", "The ground state's band edges weren't searched for again with spin–orbit coupling, so its gap with that may be too wide.", "Without a U, the gap in r²SCAN of a compound with moments on an open d shell can be several times too narrow."]}, "run_times": {"this_property": ["Our DFT code, r²SCAN single point with density of states, 2 runs (36 atoms, 396-point k-mesh for the density of states, spin-polarised): 4.3 min (54 k-points) and 4.8 min (128 k-points) on 16 vCPUs (AMD EPYC)."]}}